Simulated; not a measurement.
{"formula": "Tm2FeC4", "space_group": "Ibam", "property": "plasma frequency and Fermi velocity", "method": {"name": "r²SCAN", "program": "Our DFT code and BoltzTraP2 26.3.1", "known_error": "In our tests on 28 metals, its plasma frequencies missed the measured ones by 13% in the median and were mostly too high, most of all in the magnets Fe and FeSn, at 1.7 and 2.6 times the measured."}, "notes": ["These are the figures of the magnetic order that is given, and can change much with that order.", "The remaining notes are on the crystal's structure and ground state.", "Tm is calculated as trivalent, with its 4f electrons held in the core, so their moment and levels are left out. Its PAW file is pslibrary's, regenerated with an added f projector that was set by agreement with VASP."], "caution": "Some of these results are doubtful; see the notes after them.", "values": {"plasma_frequency_eV": null, "rms_fermi_velocity_1e5_m_per_s": null, "resistivity_times_mean_free_path_1e-16_ohm_m2": null}, "structure": {"cell": {"a": 7.413, "b": 9.384, "c": 4.935}, "sites": [["Tm", "8j", 0.1554, 0.3555, 0], ["Fe", "4a", 0, 0, 0.25], ["C", "8j", 0.1601, 0.6298, 0], ["C", "8j", 0.1671, 0.0781, 0]], "relaxed_in": "r²SCAN", "starting_structure": "a calculated one from the Materials Project"}, "ground_state": {"method": "r²SCAN", "program": "our DFT code", "energy_above_hull_meV_per_atom": 0, "magnetic_order_without_4f_moments": "antiferromagnetic"}, "notes_on_the_results": {"notes": ["BoltzTraP2 interpolated the bands from 1264 irreducible k-points. The sums over the Fermi surface are at 300 K, without spin–orbit coupling. The plasma frequency is Drude's, unscreened. All electrons are taken to have one mean free path λ, which isn't calculated. Correlations that make electrons heavier are left out. The figures below failed a check, so they are only a guide, and aren't given as values.", "The plasma frequency is 0.48 eV along a, 0.30 along b and 0.30 along c, with a root mean square of 0.37. The root-mean-square velocity is 2.03 × 10⁵ m/s. On their own k-mesh, these sums have 0.016 states per eV and atom at the Fermi level.", "The resistivity times λ is 494 × 10⁻¹⁶ Ω m² along a, 1000 along c and 1100 along b, with a harmonic mean of 773. A product of over 999 isn't given as a value, since it is only rough, and the k-mesh's noise can make it far too low.", "With under 0.02 states per eV and atom at the Fermi level the sums are unsure, since the k-meshes may miss or misjudge such small pockets of carriers.", "The remaining notes are on the crystal's structure and ground state.", "DFT often gives a metal weak moments, outside its 4f shells, that the real one lacks, so this one's may not be real."]}, "run_times": {"this_property": ["Our DFT code, r²SCAN single point with band energies, 9 runs (28 atoms, 300 k-points, spin-polarised): from 80 s (bands at 69 k-points) to 3.2 min (bands at 421 k-points) on 16 vCPUs (AMD EPYC), summing to 19 min.", "BoltzTraP2, band interpolation and Boltzmann transport, 4 runs (28 atoms, 10 bands): from 3 s (69 irreducible k-points) to 8 s (1,264 irreducible k-points) on 4 vCPUs (Intel Xeon), summing to 17 s.", "Together these used 5.1 vCPU-hours."]}}